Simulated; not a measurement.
{"formula": "Ba4Zr3TiO12", "space_group": "I4mm", "property": "barrier to an ion's migration", "of": {"ion": "Ba", "charge": 2, "mechanism": "interstitial", "path": "the easiest that leads in all three directions"}, "method": {"name": "r²SCAN in a supercell, on paths from nudged elastic bands in the learned potential PET-MAD", "program": "The DFT code, with UPET 0.3.1 and ASE 3.30 for the paths", "known_error": "For insulators' own interstitials we have compared only four barriers with measurements, and plain r²SCAN was 0.2 to 0.4 eV too low for F in three fluorites, and 0.06 for Ag in AgBr."}, "notes": ["The barrier is the least energy, above the lowest form of one isolated interstitial, at which the hops that were found join into one network in three directions. The energy to make the interstitial, its binding to other defects, and zero-point motion are left out.", "The supercell has 80 atoms and repeats every 11.7 Å, with the crystal's lattice held. The interstitial is made by adding Ba²⁺, against a uniform background charge, so no polaron goes with it.", "The potential's own values, the hops' lengths and the size corrections come from structures that the learned potential PET-MAD relaxed and DFT didn't. The potential was trained on r²SCAN, and has no notion of charge.", "Each energy has its own size correction, for the strain between the defect and its periodic copies, which the potential finds in a cell of 320 atoms.", "Fixed settings of the search for hops, unless a run says otherwise: BFGS relaxes the defect's forms to 0.015 eV/Å or for 150 steps, whichever comes first. A band starts with 5 to 9 images between its ends, and has springs of 1 eV/Å² and the improved tangent. FIRE moves it to 0.3 eV/Å or for 25 steps, and then, with its top image climbing and looser limits for the others, to 0.04 eV/Å or for 80 steps. A band that passes a resting place is split there. A top image that hasn't settled is then moved on its own, by BFGS. A hop is given up if its ends relax to other places, if over 0.12 eV/Å is left on its top image, or if an atom jumps over 2.2 Å between images. In a larger cell BFGS relaxes each form and saddle to 0.01 eV/Å or for 110 steps, with a saddle kept from moving along its band. Any band still running 120 minutes into the search is stopped, and so is any relaxation at 180 minutes.", "Fixed settings of DFT's correction of a hop: it takes up to 10 quasi-Newton steps, which start from the potential's force constants and move no atom over 0.2 Å. They end once the next is predicted to change the energy by under 0.02 eV, or 0.06 after the last that is allowed, and that change is added. A saddle whose first forces reach 0.15 eV/Å (rms) is also tested by a step off it, if any step is left.", "The remaining notes are on the crystal's structure and ground state.", "In a wide-gap oxide of Ti, V, Nb, Ta, Mo or W, the gap in r²SCAN is typically 0 to 15% below the measured edge of absorption, by our tests."], "caution": "Some of these results are doubtful; see the notes after them.", "structure": {"cell": {"a": 8.302, "c": 8.323}, "sites": [["Ba", "8c", 0.2495, 0.2495, 0], ["Zr", "2a", 0, 0, 0.2465], ["Zr", "4b", 0, 0.5, 0.2521], ["Ti", "2a", 0, 0, 0.7446], ["O", "2a", 0, 0, -0.0012], ["O", "2a", 0, 0, 0.5141], ["O", "4b", 0, 0.5, 0.0032], ["O", "8d", 0.2421, 0, 0.7533], ["O", "8d", 0.25, 0, 0.2558]], "relaxed_in": "r²SCAN", "starting_structure": "an ordered model of a disordered alloy, made by putting other elements into a structure from the Materials Project or the Crystallography Open Database and relaxing it with the learned potential PET-OMat"}, "values": {"barrier_in_all_three_directions_eV": 0.42, "hops_calculated_in_DFT": [{"between": "form B and form D", "atoms_move_by_Å": [2.81, 1.37], "saddle_above_the_lowest_form_eV": 0.42}, {"between": "form C and form D", "atoms_move_by_Å": [2.75, 1.41, 1.38], "saddle_above_the_lowest_form_eV": 0.43}, {"between": "form B and form D", "atoms_move_by_Å": [1.8, 1.38], "saddle_above_the_lowest_form_eV": 0.43}, {"between": "form C and form D", "only_turns_in_place": true, "atoms_move_by_Å": [1.39, 1.39], "saddle_above_the_lowest_form_eV": 0.43}, {"between": "form A and form D", "atoms_move_by_Å": [2.95, 1.38], "saddle_above_the_lowest_form_eV": 0.44}, {"between": "form C and form D", "atoms_move_by_Å": [2.69, 1.37, 1.34], "saddle_above_the_lowest_form_eV": 0.44}], "energy_above_the_lowest_form_eV": {"form A": 0.0, "form B": 0.01, "form C": 0.03, "form D": 0.11}, "neighbours_of_the_ion_that_moves_farthest": {"at_the_limiting_saddle": "3 O at 2.23 to 2.40 Å and 1 Ti at 2.83 Å", "nearest_other_atom_there": "Ba at 2.70 Å", "nearest_O_there_had_they_not_moved": "1.73 to 2.14 Å"}, "size_correction_in_the_barrier_eV": 0.07, "by_the_learned_potential_alone": {"barrier_in_all_three_directions_eV": 0.5, "energies_along_the_limiting_hop_without_size_correction_eV": [0.0, 0.13, 0.41, 0.2, 0.06, 0.06, 0.08, 0.07, 0.04], "limiting_hop_bows_by_Å": 0.7}}, "ground_state": {"method": "r²SCAN", "program": "dft", "energy_above_hull_meV_per_atom": 10, "magnetic_order": "none"}, "notes_on_the_results": {"notes": ["As the potential relaxes it, without DFT, the interstitial can rest in several forms. Form A is at (0.00, 0.18, 0.94), with 4 O at 2.28 to 2.61 Å and 1 Ti at 2.73 Å. Form B, which is 0.01 eV higher, is at (0.31, 0.50, 0.07), with 4 O at 2.28 to 2.61 Å and 1 Ti at 2.74 Å. Form C, which is 0.01 eV lower, is a pair of Ba atoms 2.75 Å apart, in place of one on a site of Ba. Form D, which is 0.09 eV higher, is a pair of Ba atoms 2.75 Å apart, in place of one on a site of Ba.", "The path also needs 1 other kind of hop, with a lower saddle, which this calculation left to the potential.", "On the potential's interstitial and saddle, r²SCAN found forces of 0.12 eV/Å (rms). Relaxing them in r²SCAN moved atoms by up to 0.05 Å. That took 1 step for the interstitial and 1 step for the saddle.", "The easiest path, which crosses the crystal along c, takes 0.11 eV, by a calculation that rests partly on structures which only the potential relaxed.", "In the supercell the potential has 0.02 eV for the saddle that limits its own easiest path, and on the same structures, with no atom moved, a second potential, PET-OMat, has −0.01 eV.", "The search follows a limited number of forms and hops, and can miss a lower path. Of 27 candidate hops, 15 were followed to a saddle, and 3 of those proved to be several hops in a row."]}, "run_times": {"this_property": ["The learned potential PET-MAD, relaxations and nudged elastic bands for an interstitial's hops (81 atoms, at least 15 paths, minima and saddles relaxed again with 321 atoms): 65 min on 16 vCPUs (AMD EPYC).", "The learned potential PET-MAD, finite-difference Hessian to precondition DFT's steps, 10 runs (81 atoms): 82 to 98 s each on 4 vCPUs, summing to 15 min.", "r²SCAN single point, 20 runs (81 atoms, 1 k-point, charged cell): 18 to 42 s each on 4 vCPUs (AMD EPYC), summing to 8.6 min.", "Together these used 19 vCPU-hours."]}}